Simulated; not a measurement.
{"film": "amorphous In–Ga–Zn oxide (In:Ga:Zn = 5:1:3)", "defect": "one added H", "method": "Plane-wave PAW DFT in VASP 6.6.1, with the potentials In_d, Ga_d_GW, Zn, O and H, at 450 eV, in a periodic amorphous cell of about 72 metal atoms, made self-consistent at the one k-point (¼, ¼, ¼). Each run begins with a rough one in PBEsol, which in a charged cell gives a BRMIX warning, as it starts from neutral atoms. Every run is a single point at a structure that r²SCAN relaxed in our DFT code, in a cell that a learned potential had quenched. A defect's structure is a minimum from a search about one site. It needn't be the lowest there, nor its charge the stable one. The cell has one defect for about 100 O, and a uniform background cancels any charge. Its O are matched to the perfect film's by the least movement, which also names any vacant site, and a distance from the defect is from the nearest of that site and its H. r²SCAN and LAK are meta-GGAs, and HSE06 is a screened hybrid. A quadrupole coupling, as NMR sees it, is C_Q = eQV_zz/h, where V_zz is the largest principal value in size of the electric field gradient at the nucleus, with the atoms at rest and no spin. η is that tensor's asymmetry, from 0 to 1, and near 1 the sign of C_Q means little. Q is 2.85783 for ²H, −25.58 for ¹⁷O, 772 for ¹¹⁵In, 107 for ⁷¹Ga and 122 for ⁶⁷Zn, in mb (Pyykkö, Mol. Phys. 116, 1328, 2018), the last good to 8%. The cores are frozen, so their polarisation is left out. The atoms described are any H, any hydroxyl's O, the nearest metal to any H on metal and, where electrons are trapped, the nearby metal or pair of metals whose spheres gain most s electrons in r²SCAN. Beside an H, those must also match the metals that hold the electrons in our DFT code. If that leaves no O or no metal, the most changed one is added, which is that within 4 Å whose 1s level the defect moves most, up or down. In, Ga and Zn count as bonded to O within 2.65, 2.35 and 2.5 Å, and to H within 2.45, 2.2 and 2.25, and H to O within 1.3.", "film's_making": "The film is modelled by 6 cubic, periodic and stoichiometric cells of 168 atoms, with no surface and no hydrogen of their own. A learned potential cooled each from a melt, at 10 K/ps from 1,900 to 700 K, at no pressure. 2 more of this film's cells were dropped for beginning to crystallise. r²SCAN relaxed the cells to zero pressure, though a cube keeps a shear stress of about 1 GPa, and aged them: it put a vacancy (neutral, and +2) or a proton at each O, or a hydride beside each metal atom, relaxed, undid that and relaxed again, and kept any form that was over 0.04 eV lower with no O–O or metal–metal bond. A wider search can still find lower ones. A sputtered or ALD film isn't made so, and its structure may differ.", "known_errors": "Against PySCF's r²SCAN with all electrons in 11 small molecules, the gradients at In, Ga and Zn were on average 10 to 12% too small with the usual potentials, and 2 to 4% with semicore ones, which free the next s and p shells. With either they were about 4% too small at O, and 3% too large at H. In four cells of amorphous InGaZnO₄, semicore potentials raised In's by 10%, Ga's by 9% and Zn's by 4%. No value here is corrected for that. In five defects' cells with the usual potentials, a cutoff of 600 eV or four k-points moved an element's in r²SCAN by under 1% on average. No larger cell was tried, and no second code has repeated a film.", "lab_check": "Against seven measured couplings of Zn, Ga and O in crystalline oxides and hydroxides, r²SCAN's median miss was 20%, which misses our bar of 15%, LAK's 20% and HSE06's 18%. r²SCAN's were 20 to 26% too small at three Ga, 43% at the one Zn, and up to 17% too large at three O. With semicore potentials, which we tried afterwards, its median miss was 18%. We found none at In or H, or in a film.", "series": "Quadrupole couplings: added H atoms in amorphous In–Ga–Zn oxide (In:Ga:Zn = 5:1:3)", "cell": {"name": "cell 6, site 78", "atoms_with_no_defect": "In40 Ga8 Zn24 O96", "side_Å": 12.89, "film's_density_g/cm³": 6.31}, "charge": "+1", "hydrogen_is": "a hydroxyl", "atoms_within_4_Å_of_the_defect_or_described_below,_by_their_numbers_in_this_cell,_xyz_in_Å": "H 168: 0.00 0.00 0.00; O 166: -0.46 0.50 -0.73; O 108: 0.85 -1.33 0.70; Zn 70: 1.12 0.49 -2.00; Zn 56: -1.57 -1.11 -1.44; O 78: -0.87 0.19 2.40; Zn 61: -0.84 2.41 -0.22; In 18: -0.86 -2.05 1.62; O 82: -2.43 -1.34 0.34; O 84: 0.74 2.64 0.83; Zn 71: 2.00 -0.77 2.06; O 72: -0.32 -2.58 -1.52; Zn 67: 0.31 1.68 2.52; In 11: -2.72 0.59 1.31; In 28: 1.62 -2.71 -0.80; O 75: 2.17 -1.11 -2.17; O 90: 2.57 1.76 -1.43; O 101: 0.21 1.95 -3.05; Ga 47: 2.47 2.66 0.23; O 151: -2.13 2.64 1.35; O 167: 2.04 0.96 3.13; O 121: -2.19 -0.86 -3.22", "nuclei": [{"nucleus": "²H of atom 168", "is": "a hydroxyl's H", "neighbours_(and_how_many_O_each_metal_has)": "nearest O at 0.997 and 1.72 Å; its O has Zn at 2.02 Å (4 O), Zn at 2.03 Å (4 O), Zn at 2.08 Å (4 O)", "C_Q_MHz": {"r²SCAN": 0.202, "LAK": 0.2, "HSE06": 0.203}, "η": {"r²SCAN": 0.03, "LAK": 0.03, "HSE06": 0.03}}, {"nucleus": "¹⁷O of atom 166", "is": "a hydroxyl's O", "neighbours_(and_how_many_O_each_metal_has)": "Zn at 2.02 Å (4 O), Zn at 2.03 Å (4 O), Zn at 2.08 Å (4 O); H at 0.997 Å", "from_the_defect_Å": 1.0, "in_the_perfect_film": "Zn at 1.90 Å (4 O), Zn at 1.94 Å (4 O), Zn at 1.95 Å (4 O), In at 2.64 Å (6 O)", "moved_from_there_Å": 0.28, "in_the_perfect_film_in_r²SCAN": {"C_Q_MHz": 5.45, "η": 0.47}, "C_Q_MHz": {"r²SCAN": -3.95, "LAK": -4.32, "HSE06": -3.99}, "η": {"r²SCAN": 0.58, "LAK": 0.52, "HSE06": 0.57}}, {"nucleus": "⁶⁷Zn of atom 61", "is": "the most changed metal within 4 Å", "neighbours": "O at 1.90, 1.91, 2.02 and 2.04 Å; nearest metal Zn at 2.86 Å", "from_the_defect_Å": 2.56, "in_the_perfect_film": "O at 1.90, 1.90, 1.95 and 2.09 Å; nearest metal Zn at 2.86 Å", "moved_from_there_Å": 0.09, "in_the_perfect_film_in_r²SCAN": {"C_Q_MHz": 27.3, "η": 0.76}, "C_Q_MHz": {"r²SCAN": -21.0, "LAK": -21.1, "HSE06": -21.8}, "η": {"r²SCAN": 0.62, "LAK": 0.61, "HSE06": 0.59}}], "other_atoms_within_4_Å": {"columns": "the atom (and its neighbours), its distance from the defect in Å, C_Q in MHz in the perfect film in r²SCAN, the same here in r²SCAN, LAK and HSE06, and η here in r²SCAN", "rows": ["O 108 (In2Zn) 1.72 5.06 3.20 3.02 3.36 0.58", "Zn 70 (4 O) 2.35 26.2 -21.8 -22.2 -22.7 0.90", "Zn 56 (4 O) 2.40 18.5 19.7 20.1 20.4 0.77", "O 78 (In3Zn) 2.56 -2.40 -2.51 -2.43 -2.57 0.60", "In 18 (5 O) 2.75 -174 185 181 194 0.76", "O 82 (In3Zn) 2.79 1.86 1.80 1.73 1.90 0.52", "O 84 (GaZn3) 2.87 1.61 -1.78 -1.63 -1.94 0.83", "Zn 71 (4 O) 2.97 -26.2 25.9 26.4 26.4 0.76", "O 72 (In2Zn) 3.02 4.17 4.42 4.05 4.67 0.14", "Zn 67 (4 O) 3.04 -16.0 -13.5 -13.8 -14.0 0.91", "In 11 (5 O, was 6 O) 3.08 234 -231 -229 -244 0.82", "In 28 (5 O) 3.26 234 -220 -217 -234 0.76", "O 75 (In3Zn) 3.26 -2.26 -2.50 -2.44 -2.50 0.50", "O 90 (InGaZn2) 3.43 2.85 2.97 2.78 3.10 0.53", "O 101 (InGaZn2) 3.62 -3.66 -3.99 -3.83 -4.12 0.27", "Ga 47 (5 O) 3.63 10.6 12.4 12.6 12.8 0.51", "O 151 (In2Zn2) 3.65 4.45 4.43 4.23 4.59 0.68", "O 167 (Ga2Zn2) 3.86 1.65 1.55 1.47 1.62 0.36", "O 121 (InGaZn) 3.99 5.78 5.77 5.45 5.97 0.12"]}, "run_times": ["r²SCAN ground state, with core levels and field gradients, in VASP, 2 runs (168 to 169 atoms): 561 to 766 s each on 16 vCPUs (AMD EPYC, Intel Xeon).", "LAK ground state, with core levels and field gradients, in VASP (169 atoms): 770 s on 16 vCPUs (AMD EPYC).", "HSE06 ground state, with core levels and field gradients, in VASP (169 atoms): 3,723 s on 16 vCPUs (AMD EPYC)."]}